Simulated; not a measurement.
{"formula": "KVO3", "space_group": "Pbcm", "property": "the electronic and static permittivities, Born charges and optical vibrations at Γ", "method": {"name": "the dielectric response, starting from the crystal as relaxed in r²SCAN0", "program": "our DFT code", "run_in": "r²SCAN0", "as_run": ["Our DFT code calculated the response to a field and the vibrations at Γ by perturbation theory in r²SCAN0, for the relaxed crystal. The force constants come from a coarser k-mesh than usual, and are corrected by the change that r²SCAN shows between the two."], "by_quantity": ["birefringence: r²SCAN0, of the electrons alone, at long wavelengths; in size", "refractive index: r²SCAN0, of the electrons alone, at long wavelengths"], "in_general": "Perturbation theory gives the electronic permittivity and, except in most magnets, the Born charges. Where it can't take the ground state's functional, another stands in. Harmonic vibrations give the ions' part. Against measurements, r²SCAN's electronic permittivity was typically 5% off (HSE06's 2%), at worst 31% high or 66% low, and the top frequency 3%. Across 120 crystals, r²SCAN's static permittivity was typically 4% off below 20, and 21% above. Our DFT code gives the electrons' response and force constants. A repeat uses VASP. Our own scripts take slopes where runs give only forces or Berry phases, impose symmetry and sum rules, find the modes, and apply Gonze and Lee's formulas."}, "notes": ["Our DFT code calculated the response to a field and the vibrations at Γ by perturbation theory in r²SCAN0, for the relaxed crystal. The force constants come from a coarser k-mesh than usual, and are corrected by the change that r²SCAN shows between the two."], "structure": {"cell": {"a": 5.18, "b": 10.647, "c": 5.619}, "sites": [["K", "4d", 0.0608, 0.104, 0.25], ["V", "4d", 0.4775, 0.8393, 0.25], ["O", "4c", 0.4128, 0.25, 0], ["O", "4d", 0.1644, 0.8514, 0.25], ["O", "4d", 0.3916, 0.4765, 0.25]], "relaxed_in": "r²SCAN0", "starting_structure": "a measured one from the Crystallography Open Database"}, "values": {"electronic_permittivity": 2.9, "static_permittivity": 11.9, "refractive_index": 1.704, "birefringence": 0.067, "lowest_optical_vibration_at_Γ_in_cm⁻¹": 43, "highest_vibration_at_Γ_without_the_longitudinal_shift_in_cm⁻¹": 1059, "highest_vibration_at_Γ_with_the_longitudinal_shift_in_cm⁻¹": 1074}, "notes_on_the_results": {"notes": ["Electronic permittivity ε∞, with the ions held: 2.75 along a, 2.98 along b and 2.98 along c, with a mean of 2.90. Well below the gap and above the vibrations, the mean gives a refractive index of 1.704, and the birefringence is 0.067.", "Born charges in e, as means over directions: K +1.25 (principal values +1.09, +1.23 and +1.42), V +3.97 (principal values +3.26, +4.08 and +4.57), O1 −2.25 (principal values −4.93, −0.94 and −0.89), O2 −1.42 (principal values −2.58, −0.91 and −0.78), O3 −1.54 (principal values −2.98, −0.91 and −0.74).", "Static permittivity, with the ions free and the cell held: 6.27 along a, 5.89 along b and 23.4 along c, with a mean of 11.9. Of the 8.95 that the ions add to the mean, 5.93 comes from the vibration at 43 cm⁻¹ (kinetic energy 55% K and 39% O). The polar vibrations' mean frequency, weighted by what each adds and taken over inverse squares, is 52 cm⁻¹.", "Optical vibrations at Γ, without the longitudinal shift, run from 43 to 1059 cm⁻¹, and number 57. The lowest one's kinetic energy is 55% K and 39% O, and the highest one's 76% O and 24% V. With the field that a long polar wave brings, the highest frequency in any direction is 1074 cm⁻¹, and that vibration's kinetic energy is 69% O and 31% V."]}, "run_times": {"this_calculation": ["Our DFT code, r²SCAN0 DFPT Γ-point phonons with their ground state (20 atoms, 18 k-points): 20 min on 16 vCPUs (AMD EPYC).", "Our DFT code, r²SCAN DFPT Γ-point phonons with their ground state, 2 runs (20 atoms): 27 s (18 k-points) and 27 s (36 k-points) on 16 vCPUs (AMD EPYC).", "Our DFT code, r²SCAN0 single point (20 atoms, 8 k-points): 10 s on 16 vCPUs (AMD EPYC).", "Our DFT code, r²SCAN0 DFPT permittivity and Born charges with their ground state (20 atoms, 8 k-points): 3.8 min on 16 vCPUs (AMD EPYC).", "Together these used 6.7 vCPU-hours."]}}